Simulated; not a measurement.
{"formula": "KNiFe(PO4)2", "space_group": "P2_1/c", "property": "relaxed structure and formation energy", "method": {"name": "r²SCAN+U (U = 2.4 eV on Ni and 2.5 eV on Fe)", "program": "dft", "known_error": "On oxides and halides with a U in our tests, it missed measured formation enthalpies by 0.03 eV per atom and volumes by 1% on average. Its competing phases and elements may have used any of our builds. Put on one zero, their energies agreed within 0.13 meV per atom in nine of ten, but about one magnetic run in fifty ended in another state."}, "notes": ["A learned potential took the relaxation's first steps, and DFT finished it. No distortion of lower symmetry was looked for, except any that an order of spins or orbitals brings, so the crystal may be unstable against one.", "The hull is built from a list of measured and predicted phases of these elements, in the same method. Most of those were relaxed by a learned potential and then loosely by DFT, which in a few left the potential's cell as it was.", "The energies of the metals with a U, and of O₂, F₂ and Cl₂, each have a shift that is fitted to measured formation enthalpies.", "A label such as P1 counts that element's sites, in the structure's order.", "The formation energy is relative to bcc K, Ni's fitted energy, Fe's fitted energy, black P (measured enthalpies usually start from red P or else from white P, which lies higher) and O₂'s fitted energy.", "Our list of phases has no other structure of this formula, so none was compared.", "In our tests on oxides, the gap in r²SCAN with a U missed measured ones by 0.5 eV on average, and was about as often too wide as too narrow.", "r²SCAN+U can choose the wrong magnetic order, or give one to a crystal that really has none."], "caution": "Some of these results are doubtful; see the notes after them.", "structure": {"cell": {"a": 5.106, "b": 14.507, "c": 9.24, "beta": 104.75}, "sites": [["K", "4e", 0.1816, 0.1772, 0.3151], ["Ni", "4e", 0.2429, 0.0446, 0.9605], ["Fe", "4e", 0.2279, 0.6289, 0.8829], ["P", "4e", 0.2562, 0.6716, 0.5365], ["P", "4e", 0.3077, 0.0062, 0.6789], ["O", "4e", 0.056, 0.0476, 0.7248], ["O", "4e", 0.0829, 0.5862, 0.4681], ["O", "4e", 0.1162, 0.7447, 0.9447], ["O", "4e", 0.2249, 0.5817, 0.0886], ["O", "4e", 0.2365, 0.6887, 0.6972], ["O", "4e", 0.4121, 0.0785, 0.5855], ["O", "4e", 0.4497, 0.1644, 0.9707], ["O", "4e", 0.4931, 0.0124, 0.1699]], "relaxed_in": "r²SCAN+U (U = 2.4 eV on Ni and 2.5 eV on Fe)", "before_relaxation": {"source": "a calculated one from the Materials Project", "space_group": "P2_1/c", "cell": {"a": 5.168, "b": 14.64, "c": 9.327, "beta": 104.7}, "sites": [["K", "4e", 0.1874, 0.1763, 0.3132], ["Ni", "4e", 0.243, 0.0451, 0.9611], ["Fe", "4e", 0.2279, 0.6288, 0.8825], ["P", "4e", 0.2565, 0.6716, 0.5364], ["P", "4e", 0.308, 0.0064, 0.6786], ["O", "4e", 0.0574, 0.0474, 0.7247], ["O", "4e", 0.0834, 0.5864, 0.4679], ["O", "4e", 0.1171, 0.7447, 0.9446], ["O", "4e", 0.2247, 0.5814, 0.0876], ["O", "4e", 0.2359, 0.689, 0.6968], ["O", "4e", 0.4122, 0.079, 0.5859], ["O", "4e", 0.4498, 0.1648, 0.9709], ["O", "4e", 0.4928, 0.013, 0.1707]]}}, "values": {"formation_energy_eV_per_atom": -2.242, "energy_above_hull_meV_per_atom": 0, "band_gap_eV": 2.59, "gap_is_direct": false, "least_direct_gap_eV": 2.61, "density_g_per_cm3": 3.45, "volume_Å3_per_atom": 12.73, "magnetic_order": "ferrimagnetic", "kind_of_order_is_decided_in_this_method": false, "net_moment_μB_per_formula_unit": 3.0, "dimensions_of_bonding": 3, "is_polar": false, "nearest_neighbours_Å": {"P–O": 1.52, "Fe–O": 1.91, "Ni–O": 2.02, "K–O": 2.74}, "neighbours": {"K": "11 O at 2.74 to 3.58 Å [2 more O at 3.78 to 3.83 Å]", "Ni": "6 O at 2.02 to 2.19 Å [NiO₆ octahedron, angles 68 to 101°]", "Fe": "5 O at 1.91 to 2.02 Å [FeO₅ trigonal bipyramid]", "P1 and P2": "4 O at 1.52 to 1.57 Å", "O1": "1 P at 1.57 Å, 1 Fe at 1.94 Å and 1 Ni at 2.14 Å", "O2": "1 P at 1.56 Å, 2 Ni at 2.03 and 2.07 Å and 1 K at 2.93 Å", "O3 and O4": "1 P at 1.52 to 1.55 Å, 1 Fe at 1.91 to 2.02 Å (P–O–Fe 136 to 137°) and 2 K (1 at 2.74 to 2.82 and 1 at 3.15 to 3.24 Å)", "O5": "1 P at 1.53 Å, 1 Fe at 1.93 Å (P–O–Fe 144°) and 2 K at 2.87 and 3.58 Å", "O6": "1 P at 1.54 Å, 1 Fe at 1.93 Å (P–O–Fe 129°) and 1 K at 2.86 Å", "O7": "1 P at 1.52 Å, 1 Ni at 2.02 Å (P–O–Ni 124°) and 1 K at 2.87 Å", "O8": "1 P at 1.53 Å, 2 Ni at 2.08 and 2.19 Å and 1 K at 3.34 Å"}, "shortest_distances_of_other_pairs_Å": {"Ni–Ni": 2.85, "K–P": 3.44, "K–Fe": 3.62, "Ni–Fe": 3.67, "K–Ni": 3.88}, "lowest_mixture_of_other_formulas": [{"formula": "K4Ni7(PO4)6", "space_group": "Cm", "share_of_atoms": 0.35, "formation_energy_eV_per_atom": -2.161, "structure_is_by_analogy": true}, {"formula": "K3Fe5(PO4)6", "space_group": "C2/c", "share_of_atoms": 0.325, "formation_energy_eV_per_atom": -2.315, "structure_is_from": "the Materials Project"}, {"formula": "KFeP2O7", "space_group": "P2_1/c", "share_of_atoms": 0.188, "formation_energy_eV_per_atom": -2.406, "structure_is_from": "the Materials Project"}, {"formula": "NiFeO(PO4)", "space_group": "Pnma", "share_of_atoms": 0.137, "formation_energy_eV_per_atom": -2.005, "structure_is_from": "the Materials Project"}], "energy_above_that_mixture_meV_per_atom": -7}, "notes_on_the_results": {"notes": ["Through its 6 O, Ni shares edges with 2 Ni and 1 P, and corners with 1 Fe and 4 P. Through its 5 O, Fe shares corners with 1 Ni and 5 P. Through its 4 O, P1 shares corners with 3 Ni and 2 Fe. Through its 4 O, P2 shares an edge with 1 Ni, and corners with 1 Ni and 3 Fe. That count leaves out K.", "The relaxed crystal is itself among the listed phases, one from the Materials Project, and the Materials Project or the COD lists a sample in its space group.", "The magnetic order is undecided, since the lowest states are too close to rank with confidence.", "The gap depends on the order: in r²SCAN+U and on the same k-points, another state, with opposed spins and no net moment, has a gap that is 0.20 eV wider.", "Occupations of the d shells' natural orbitals, out of 1 for each spin, with U = 2.5 eV on Fe and 2.4 eV on Ni: Ni, majority 1.00 × 3, 0.99 × 2 and minority 1.00 × 3, 0.13, 0.11; Fe, majority 1.00 × 2, 0.99 × 3 and minority 0.24, 0.17, 0.15, 0.11, 0.09.", "The band gap is indirect, from the zone-boundary point k = (0.5, 0, 0) to a point near k = (0.25, 0, 0.17). Both edges of the gap belong to the minority spin. The least direct gap within one spin lies at the zone-boundary point k = (0.5, 0, 0). Here k is in the reciprocal axes of the conventional cell."]}, "run_times": {"relaxation_and_ground_state": ["The learned potential PET-OMat, first guess at the structure, which DFT may not use (52 atoms): 12 s on 4 vCPUs (Intel Xeon).", "r²SCAN+U single point, 57 runs: from 11 s (52 atoms, 16 k-points, spin-polarised, light settings) to 94 s (104 atoms, 32 k-points, spin-polarised) on 16 vCPUs (AMD EPYC), summing to 26 min.", "r²SCAN+U relaxation, 3 runs (spin-polarised): from 36 s (52 atoms, 16 k-points, 5 steps) to 67 s (104 atoms, 8 k-points, 5 steps) on 16 vCPUs (AMD EPYC), summing to 2.4 min.", "r²SCAN+U single point with band energies, 2 runs (52 atoms, 64 k-points, spin-polarised): 86 s (bands at 15 k-points) and 2.0 min (bands at 56 k-points) on 16 vCPUs (AMD EPYC).", "Together these used 8.5 vCPU-hours."]}}